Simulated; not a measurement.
{"conductor": "Au (fcc)", "space_group": "Fm-3m (225)", "shape": "a free-standing (111) film", "atoms_in_the_bare_cut's_repeat": "Au3", "cover_on_the_upper_face": "Cl", "nominal_thickness_nm_at_r²SCAN's_lattice": 0.71, "series": ["The (111) films of Au (fcc), with Cl on the upper face", "Covers on the 0.71 nm (111) film of Au (fcc)"], "about": "The ballistic conductance counts the channels that are open along the current, with the atoms at rest. It's the most that this perfect periodic structure could pass, with ideal contacts, and isn't a resistivity: a real line conducts far less once it's longer than a mean free path, and roughness can scatter its surface's states most.", "method": "Plane-wave PAW DFT in VASP, in r²SCAN, PBEsol, RPBE and PBEsol+SOC, at 450 eV, with the datasets Cl and Au, about 13 Å of vacuum and no dipole correction. The structure is r²SCAN's, and in PBEsol and RPBE it's scaled evenly to that method's own bulk volume, without being relaxed again. PBEsol+SOC adds spin–orbit coupling to PBEsol's converged potential, without further self-consistency. The self-consistent run, which gives the work function, has a Gaussian smearing of 0.06 eV, and k-points that span 96 Å or more. In its fixed potential we took the bands and their slopes at 930 k-points in r²SCAN, on a mesh that is 2 times as fine near the Fermi level. Our own script then continued each level linearly across its cell of that mesh, found the chemical potential at 300 K, and averaged the number of open channels over the electrons' energies. The bulk's values are calculated likewise, along the same direction. The nominal thickness is that of a layer that holds the conductor's atoms at the bulk's mean volume for an atom. The adsorption energy is over the bare film and half of a molecule of Cl2, at 0 K and with no zero-point energy, so a negative one binds. 1 fΩ m² is 10⁻¹⁵ Ω m², and one quantum is 77.5 µS.", "structure_found_by": "It's a flat cut through the crystal. It keeps r²SCAN's bulk lattice along its plane, in the shortest repeat. PBEsol relaxed all its atoms, both as cut and from a shaken start with no symmetry. The shaken one ended no lower, to within 4 meV, so r²SCAN then relaxed the other. Longer repeats and other packings weren't searched, so it needn't be the lowest form, and a real film might reconstruct or break up. One Cl atom in each 2 of those repeats was then set on the upper face at 6 places in turn, and the whole film was shaken and relaxed in PBEsol. Those ended up to 0.13 eV apart, and r²SCAN relaxed the lowest, in any symmetry that it nearly had and that cost it no energy. It did the same for the next that was over 0.02 eV higher, and this is the lower of the two. Other coverages, other orders and starts beneath the face weren't tried. The cover has one atom in every 2 repeats of the bare film, or 6.8 per nm². It's perfectly ordered, so it changes the bands but scatters nothing. Its atoms lie 2.9 Å apart, in rows that are 5.1 Å apart and run at 60° to [10-1] and 30° to [1-21]. r²SCAN's relaxation has 0.1 eV of smearing, and k-points that span 40 Å or more. With those it also tried a start with parallel moments and one with mixed signs. No moment of 0.1 μB stayed that lowers the cell by 3 meV, so the final runs start with no spin.", "tests": "Our sums gave free electrons' exact conductance within 1% in one, two and three dimensions, but they can miscount at a node or a small gap, usually upwards, unless the mesh there is very fine. Several metals' bulk conductances are within about 1% of those that a second code, our DFT code, gave by another method, and CoSi's and CuAl2's within 3%. A finer mesh moved most tested bulks' by at most about 1%. In seven films, of Cu, Ru, Mo, NiAl, MoP, CoSi and NbAs, a cutoff of 600 eV, 5 Å more vacuum, denser k-points or a finer mesh for the bands moved r²SCAN's conductance by at most 1.1%, its excess energy by 0.4% and its work function by 0.03 eV (0.7%). ", "lab_check": "The conductance hasn't been checked against measurements. The work functions missed our check, on 24 clean faces of ten elements, in films of 1.5 nm or more, against Derry, Kern and Worth's recommended values (as arXiv:1902.07811 quotes them). On average r²SCAN's were 0.28 eV (5.9%) off, PBEsol's 0.20 eV (4.2%) and RPBE's 0.41 eV (8.7%), mostly too low, where our mark was 5%. Their changes between faces were 38 to 43% off, against a mark of 35%, though about 89% had the right sign.", "results": {"r²SCAN": {"ballistic_conductance_along": {"[10-1]": {"in_quanta_of_2e2_over_h_per_nm_of_width": 6.0, "per_area_of_the_cross_section_per_fOhm_m2": 0.651, "the_bulk's_per_fOhm_m2": 0.902, "over_the_bulk's": 0.721, "over_the_bare_film's": 0.673, "quanta_with_the_chemical_potential_shifted_by_eV": {"-0.2": 5.83, "-0.1": 6.18, "+0.1": 5.61, "+0.2": 5.65}, "conductivity_over_the_bulk's_if_all_states_had_one_lifetime": 0.462}, "[1-21]": {"in_quanta_of_2e2_over_h_per_nm_of_width": 7.16, "per_area_of_the_cross_section_per_fOhm_m2": 0.776, "the_bulk's_per_fOhm_m2": 0.865, "over_the_bulk's": 0.897, "over_the_bare_film's": 0.864, "quanta_with_the_chemical_potential_shifted_by_eV": {"-0.2": 7.23, "-0.1": 7.42, "+0.1": 6.72, "+0.2": 6.7}, "conductivity_over_the_bulk's_if_all_states_had_one_lifetime": 0.677}}, "density_of_states_at_the_chemical_potential_per_eV_and_atom_of_the_conductor": 0.418, "the_bulk's_density_of_states": 0.27, "mean_of_the_two_faces'_work_functions_eV": 5.77, "adsorption_energy_eV_per_atom": -0.65}, "PBEsol": {"lengths_scaled_by": 0.9891, "ballistic_conductance_along": {"[10-1]": {"in_quanta_of_2e2_over_h_per_nm_of_width": 6.39, "per_area_of_the_cross_section_per_fOhm_m2": 0.701, "the_bulk's_per_fOhm_m2": 0.918, "over_the_bulk's": 0.763, "over_the_bare_film's": 0.702, "quanta_with_the_chemical_potential_shifted_by_eV": {"-0.2": 5.99, "-0.1": 6.34, "+0.1": 5.76, "+0.2": 5.67}, "conductivity_over_the_bulk's_if_all_states_had_one_lifetime": 0.477}, "[1-21]": {"in_quanta_of_2e2_over_h_per_nm_of_width": 7.67, "per_area_of_the_cross_section_per_fOhm_m2": 0.84, "the_bulk's_per_fOhm_m2": 0.883, "over_the_bulk's": 0.951, "over_the_bare_film's": 0.914, "quanta_with_the_chemical_potential_shifted_by_eV": {"-0.2": 7.44, "-0.1": 7.87, "+0.1": 6.89, "+0.2": 6.71}, "conductivity_over_the_bulk's_if_all_states_had_one_lifetime": 0.681}}, "density_of_states_at_the_chemical_potential_per_eV_and_atom_of_the_conductor": 0.463, "the_bulk's_density_of_states": 0.284, "mean_of_the_two_faces'_work_functions_eV": 5.67, "adsorption_energy_eV_per_atom": -0.62}, "RPBE": {"lengths_scaled_by": 1.0173, "ballistic_conductance_along": {"[10-1]": {"in_quanta_of_2e2_over_h_per_nm_of_width": 6.0, "per_area_of_the_cross_section_per_fOhm_m2": 0.639, "the_bulk's_per_fOhm_m2": 0.873, "over_the_bulk's": 0.732, "over_the_bare_film's": 0.686, "quanta_with_the_chemical_potential_shifted_by_eV": {"-0.2": 5.69, "-0.1": 6.05, "+0.1": 5.54, "+0.2": 5.59}, "conductivity_over_the_bulk's_if_all_states_had_one_lifetime": 0.466}, "[1-21]": {"in_quanta_of_2e2_over_h_per_nm_of_width": 7.11, "per_area_of_the_cross_section_per_fOhm_m2": 0.757, "the_bulk's_per_fOhm_m2": 0.836, "over_the_bulk's": 0.906, "over_the_bare_film's": 0.873, "quanta_with_the_chemical_potential_shifted_by_eV": {"-0.2": 6.98, "-0.1": 7.29, "+0.1": 6.61, "+0.2": 6.63}, "conductivity_over_the_bulk's_if_all_states_had_one_lifetime": 0.678}}, "density_of_states_at_the_chemical_potential_per_eV_and_atom_of_the_conductor": 0.475, "the_bulk's_density_of_states": 0.295, "mean_of_the_two_faces'_work_functions_eV": 5.59, "adsorption_energy_eV_per_atom": -0.26}, "PBEsol+SOC": {"lengths_scaled_by": 0.9891, "ballistic_conductance_along": {"[10-1]": {"in_quanta_of_2e2_over_h_per_nm_of_width": 6.08, "per_area_of_the_cross_section_per_fOhm_m2": 0.666, "the_bulk's_per_fOhm_m2": 0.917, "over_the_bulk's": 0.727, "over_the_bare_film's": 0.665, "quanta_with_the_chemical_potential_shifted_by_eV": {"-0.2": 5.72, "-0.1": 6.26, "+0.1": 5.62, "+0.2": 5.79}, "conductivity_over_the_bulk's_if_all_states_had_one_lifetime": 0.455}, "[1-21]": {"in_quanta_of_2e2_over_h_per_nm_of_width": 7.24, "per_area_of_the_cross_section_per_fOhm_m2": 0.794, "the_bulk's_per_fOhm_m2": 0.884, "over_the_bulk's": 0.898, "over_the_bare_film's": 0.863, "quanta_with_the_chemical_potential_shifted_by_eV": {"-0.2": 7.2, "-0.1": 7.69, "+0.1": 6.76, "+0.2": 6.85}, "conductivity_over_the_bulk's_if_all_states_had_one_lifetime": 0.656}}, "density_of_states_at_the_chemical_potential_per_eV_and_atom_of_the_conductor": 0.434, "the_bulk's_density_of_states": 0.3}}, "agreement_on_the_conductance_per_area": {"[10-1]": {"range_across_methods_as_percent_of_their_mean": 9, "it_is": "below the bulk's in every method"}, "[1-21]": {"range_across_methods_as_percent_of_their_mean": 10, "it_is": "below the bulk's in every method"}}, "inside_the_film": {"about": "In r²SCAN. The shares of the conductance along [10-1] weigh each state by its projections on the atoms' spheres, which favour d orbitals.", "layers": 3, "spacings_of_the_top_layers_in_the_bulk_and_here_A": [[2.383, 2.351], [2.383, 2.408]], "the_cover": {"atoms_per_nm2": 6.8, "height_over_the_conductor's_highest_atom_A": 2.0, "bonds_within_1.25_times_its_shortest_A": {"Au": [2.51, 2.52]}, "percent_of_the_conductance": 14.3}, "percent_of_the_conductance_by_layer_from_the_top": [["Au2", 24.6], ["Au2", 29.8], ["Au2", 31.3]]}, "structure_in_r²SCAN": {"repeat_A": [[4.3776, 2.5274, 0.0], [-1.4592, 2.5274, 0.0]], "currents'_directions": {"[10-1]": [1.0, 0.0, 0.0], "[1-21]": [0.0, -1.0, 0.0]}, "atoms_A": [["Au", 2.799, 1.582, 7.519], ["Au", 1.373, 0.73, 9.94], ["Au", -0.066, 0.054, 12.238], ["Au", 4.275, 4.095, 7.492], ["Au", 2.804, 3.303, 9.886], ["Au", 1.322, 2.526, 12.29], ["Cl", 2.848, 2.503, 14.287]]}, "notes_on_the_results": {"doubts": ["Cl atoms this close in their rows probably repel one another, so they bind more weakly than in a sparser cover, and their overlap may be much of the change in conductance."]}, "run_times": ["r²SCAN relaxation of a bulk crystal, in VASP, 2 runs (1 atoms): 11 to 29 s each on 16 vCPUs (AMD EPYC, Intel Xeon).", "r²SCAN bands of a bulk crystal, in VASP (1 atoms): 140 s on 16 vCPUs (AMD EPYC).", "PBEsol relaxation of a bulk crystal, in VASP, 2 runs (1 atoms): 5 to 12 s each on 16 vCPUs (AMD EPYC).", "PBEsol bands of a bulk crystal, in VASP (1 atoms): 50 s on 16 vCPUs (AMD EPYC).", "RPBE relaxation of a bulk crystal, in VASP, 2 runs (1 atoms): 8 to 11 s each on 16 vCPUs (AMD EPYC).", "RPBE bands of a bulk crystal, in VASP (1 atoms): 76 s on 16 vCPUs (Intel Xeon).", "PBEsol bands with spin–orbit coupling of a bulk crystal, in VASP (1 atoms): 169 s on 16 vCPUs (Intel Xeon).", "PBEsol relaxation of a film, in VASP, 10 runs (3 to 7 atoms): 23 to 785 s each on 16 vCPUs (AMD EPYC, Intel Xeon).", "r²SCAN relaxation of a film, in VASP, 3 runs (3 to 7 atoms): 98 to 679 s each on 16 vCPUs (AMD EPYC).", "r²SCAN single point of a film, in VASP, 7 runs (3 to 7 atoms): 82 to 647 s each on 16 vCPUs (AMD EPYC, Intel Xeon).", "r²SCAN bands of a film, in VASP, 2 runs (3 to 7 atoms): 349 to 4,056 s each on 16 vCPUs (AMD EPYC, Intel Xeon).", "r²SCAN single point of a bulk crystal, in VASP (1 atoms): 215 s on 16 vCPUs (AMD EPYC).", "PBEsol bands of a film, in VASP, 2 runs (3 to 7 atoms): 210 to 1,030 s each on 16 vCPUs (AMD EPYC, Intel Xeon).", "PBEsol single point of a bulk crystal, in VASP (1 atoms): 62 s on 16 vCPUs (AMD EPYC).", "RPBE bands of a film, in VASP, 2 runs (3 to 7 atoms): 126 to 2,074 s each on 16 vCPUs (Intel Xeon).", "RPBE single point of a bulk crystal, in VASP (1 atoms): 89 s on 16 vCPUs (AMD EPYC).", "PBEsol bands with spin–orbit coupling of a film, in VASP, 2 runs (3 to 7 atoms): 511 to 2,668 s each on 16 vCPUs (AMD EPYC, Intel Xeon).", "r²SCAN relaxation of a molecule, in VASP, 2 runs (2 atoms): 20 to 36 s each on 16 vCPUs (Intel Xeon).", "r²SCAN single point of a molecule, in VASP (2 atoms): 18 s on 16 vCPUs (AMD EPYC).", "PBEsol single point of a film, in VASP (3 atoms): 80 s on 16 vCPUs (AMD EPYC).", "PBEsol relaxation of a molecule, in VASP, 2 runs (2 atoms): 10 to 11 s each on 16 vCPUs (Intel Xeon).", "PBEsol single point of a molecule, in VASP (2 atoms): 6 s on 16 vCPUs (Intel Xeon).", "RPBE single point of a film, in VASP (3 atoms): 141 s on 16 vCPUs (Intel Xeon).", "RPBE relaxation of a molecule, in VASP, 2 runs (2 atoms): 8 to 14 s each on 16 vCPUs (AMD EPYC).", "RPBE single point of a molecule, in VASP (2 atoms): 9 s on 16 vCPUs (AMD EPYC)."]}